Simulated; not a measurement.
{"material": "amorphous SiO₂/largely crystalline HfO₂ with an oxide layer of 75% Ac and 25% Gd", "family": "dipole layers between amorphous silica and largely crystalline hafnia", "design": {"dopant": "Gd", "codopant": "Ac", "share": 75}, "added_cations_1e14_per_cm2": {"Ac": 5.44, "Gd": 1.81}, "method": "Learned potentials made this structure. NEP89 quenched the two films, and PET-MAD relaxed them, and then, with every mass set to 25 u, melted the middle of the stack at 5000 K, held it at 3200 K for 4.5 ps, cooled it to 1400 K in 9 ps and then to 100 K, and relaxed it. r²SCAN in VASP at 420 eV (PAW, Γ point, dipole correction) then relaxed it for up to 12 steps, towards 0.12 eV/Å. Atoms tagged 0 stayed where the potentials put them, and those tagged 2 moved as one body. A threshold shift is the vacuum step of a blank, which is the same stack with a layer of HfO₂, less this stack's. The learned potential is poor for open 4f shells, so it melted Y in place of Gd, and only the DFT relaxation tells the two apart. There Gd is trivalent, with its 4f electrons held in the core, so their levels are left out of the gap. Our DFT code has no PAW file of Eu, Gd or Yb with 4f in the core, so VASP calculated these cells. The undoped ones are our DFT code's.", "check_against_measurements": "This method missed its check: for six elements, differences between mean shifts were 0.32 V off, where 0.25 was allowed and predicting no change gives 0.44. That supports a large change's direction, and not its size. The other quantities are unchecked. No measured shift was compared for Ac. Measured with Gd alone, in other stacks: about −0.35 V from a cap of unknown dose, though +0.11 V without the gate's silicon overlayer (Caraveo-Frescas et al., Applied Physics Letters, 2012).", "limits": "There is no silicon channel, gate metal or fixed charge, and the layer was put at the interface by hand. The potentials have no explicit long-range electrostatics. PET-MAD's energies favour large dipoles more than r²SCAN's do, so it probably exaggerates differences between layers. The slab's free faces can set its gap. The melt's height is fixed by an assumed volume for each oxide, which the added thickness mostly repeats.", "note": "This is one small glass. Its step scatters from glass to glass by 0.6 to 1.2 V, depending on the layer, so only the mean of many is a prediction. A state's shares are of its weight inside VASP's PAW spheres, and another division would give other shares.", "zero_of_the_shifts": "The blank only adds HfO₂ to HfO₂, which should shift nothing, yet its vacuum step lies 0.26 ± 0.05 V from that of the stack with no layer, for an unknown cause. So the zero of these shifts is unsure by about that much, and those from the blank were mostly more negative than the measured ones.", "threshold_shift_of_all_cells_V": {"mean": -0.62, "standard_error": 0.065, "cells": 128, "mean_from_the_stack_with_no_layer": -0.355}, "r2SCAN": {"vacuum_step_hafnia_less_silica_eV": -0.432, "slab_gap_eV": 3.717, "highest_filled_state_shares": {"Si": 0.0, "O": 0.89, "Hf": 0.1, "Ac": 0.01, "Gd": 0.0}, "lowest_empty_state_shares": {"Si": 0.04, "O": 0.23, "Hf": 0.59, "Ac": 0.11, "Gd": 0.03}, "threshold_shift_V": -0.53, "largest_force_left_eV_per_angstrom": 0.107, "dopants": {"Ac": {"effective_coordination_number": 5.65, "oxygen_bond_angstrom": 2.531, "share_of_its_oxygens_on_Si": 0.32, "share_of_its_oxygens_on_Hf": 0.64}, "Gd": {"effective_coordination_number": 5.02, "oxygen_bond_angstrom": 2.25, "share_of_its_oxygens_on_Si": 0.55, "share_of_its_oxygens_on_Hf": 0.18}}, "Si_O_Si_bridges": 44, "oxygens_on_one_Si": 9, "O_O_bonds": 0}, "structure_from_the_learned_potentials": {"cell_angstrom": [10.5, 10.5, 30.0], "elements": "Si O Si O O Si Si O Si O O O O Si O Si O O O O Si O Si O O Si Si Si O O O O Si O O Si O O O Si O O O Si O Si O O O O O O O Si Si O O O O O O O Si Si Si O Si O O Si O O Hf Hf Hf Hf Hf O O O Hf Hf O Hf Hf O O O O O O Hf O O O O O O Hf Hf O Hf O O O O O O Hf O O O Hf O Hf O Hf Hf O O O O O Hf O Hf O O O O O Hf Hf O Hf Hf O O O O O O O O Ac Gd O O O Ac Gd O Ac O O Ac O Ac O O O O Ac O", "tags": "11110010100100000000010111100001010100101010001010110011000111111111001122212222211122112112121211111212111212122212112122121212122112212111212211111111111111111111", "positions_angstrom": [[7.904, 5.171, 8.953], [10.239, 9.406, 10.395], [1.162, 1.214, 13.139], [0.613, 2.518, 13.904], [0.617, 8.298, 5.888], [5.634, 7.336, 8.569], [8.282, 4.858, 11.997], [6.863, 6.361, 9.019], [9.684, 7.852, 16.022], [8.092, 10.269, 7.965], [0.619, 5.64, 6.024], [4.857, 7.966, 9.895], [3.835, 1.949, 5.398], [0.667, 4.243, 6.854], [4.625, 6.351, 7.743], [8.202, 0.136, 6.37], [4.425, 3.103, 7.64], [7.179, 9.641, 5.558], [0.771, 4.534, 8.453], [8.822, 2.155, 8.599], [4.677, 1.736, 8.478], [7.99, 4.478, 10.416], [8.435, 2.931, 7.232], [2.246, 8.636, 9.906], [7.739, 6.345, 12.333], [2.945, 6.992, 13.459], [2.985, 1.044, 10.788], [1.352, 7.004, 6.484], [7.817, 1.752, 6.247], [5.42, 7.312, 5.397], [9.778, 3.491, 6.532], [1.671, 0.639, 9.966], [3.579, 0.453, 6.041], [7.739, 3.712, 12.965], [2.006, 3.444, 6.422], [3.622, 8.604, 10.732], [9.753, 10.49, 5.89], [1.272, 7.04, 8.118], [3.479, 7.953, 12.216], [5.799, 8.831, 5.963], [3.912, 10.201, 11.132], [2.869, 7.014, 5.936], [2.387, 1.754, 12.117], [7.788, 0.97, 9.013], [6.238, 1.427, 8.802], [0.658, 9.84, 6.386], [9.958, 7.517, 12.487], [2.009, 0.063, 5.831], [9.279, 6.006, 8.66], [0.725, 9.852, 7.995], [8.158, 0.532, 10.554], [0.168, 6.57, 16.319], [3.978, 0.544, 7.619], [3.627, 3.347, 6.244], [0.298, 6.24, 12.059], [8.511, 7.952, 17.184], [5.976, 8.555, 7.556], [4.214, 4.76, 5.645], [7.401, 4.099, 7.755], [1.713, 6.03, 12.882], [9.922, 4.882, 12.24], [3.958, 1.971, 9.921], [8.31, 7.678, 13.17], [0.37, 6.0, 8.989], [9.251, 10.15, 11.433], [4.124, 5.983, 13.898], [1.076, 9.701, 9.533], [8.279, 9.265, 12.396], [4.566, 9.791, 5.48], [4.319, 6.324, 6.14], [10.188, 0.667, 12.395], [0.753, 6.29, 10.505], [6.85, 4.372, 23.071], [9.438, 2.619, 24.17], [4.187, 9.621, 24.163], [2.443, 2.431, 17.652], [9.44, 9.618, 24.168], [8.291, 0.872, 24.595], [5.441, 6.12, 22.587], [2.719, 6.121, 22.782], [1.604, 4.372, 23.074], [4.842, 6.624, 20.612], [3.559, 5.675, 16.599], [0.781, 2.513, 20.414], [9.437, 6.117, 24.169], [5.481, 4.374, 24.546], [6.582, 4.53, 16.809], [4.508, 4.717, 20.179], [0.231, 7.874, 24.536], [0.488, 9.736, 18.933], [5.305, 2.757, 18.685], [1.604, 7.872, 23.066], [1.388, 8.249, 20.866], [8.289, 4.372, 24.598], [6.534, 7.834, 20.929], [0.23, 4.367, 24.544], [0.855, 5.74, 18.817], [1.583, 0.681, 20.952], [1.93, 6.477, 17.311], [2.458, 9.625, 19.567], [4.128, 0.499, 20.067], [6.853, 7.866, 23.068], [2.387, 7.689, 14.786], [2.716, 2.624, 22.786], [6.59, 1.063, 20.92], [4.007, 8.386, 20.282], [2.728, 2.748, 19.598], [0.192, 2.614, 22.588], [4.554, 2.559, 20.463], [7.971, 6.118, 22.776], [8.275, 5.633, 18.94], [5.438, 2.63, 22.587], [6.854, 0.872, 23.068], [2.716, 9.622, 22.775], [10.061, 9.43, 20.634], [5.48, 0.873, 24.535], [8.09, 2.436, 20.441], [5.715, 9.753, 20.247], [8.29, 7.864, 24.595], [1.377, 4.412, 21.071], [7.966, 2.623, 22.781], [3.04, 7.875, 24.593], [9.587, 1.124, 20.541], [4.187, 2.623, 24.172], [9.297, 7.511, 20.456], [1.601, 0.871, 23.068], [8.301, 9.625, 19.567], [3.04, 0.87, 24.594], [2.546, 8.252, 17.849], [0.189, 9.623, 22.582], [5.481, 7.872, 24.539], [7.707, 7.706, 19.039], [6.413, 4.592, 18.829], [3.04, 4.375, 24.603], [4.189, 6.122, 24.172], [10.314, 5.718, 20.47], [5.44, 9.617, 22.58], [0.439, 2.291, 18.366], [1.444, 3.947, 16.594], [6.852, 4.034, 20.87], [0.196, 6.117, 22.589], [2.499, 0.462, 17.683], [0.23, 0.866, 24.542], [7.963, 9.619, 22.786], [9.4, 0.362, 17.647], [2.429, 9.596, 15.864], [8.803, 2.317, 15.982], [3.766, 2.506, 16.044], [9.588, 3.834, 20.328], [5.631, 9.935, 13.37], [8.788, 2.129, 13.856], [10.466, 9.277, 16.035], [9.577, 4.251, 17.249], [6.132, 9.139, 18.457], [8.926, 7.407, 14.683], [6.162, 2.189, 16.422], [4.624, 9.301, 15.353], [2.653, 4.041, 14.619], [6.743, 8.014, 13.867], [1.899, 0.157, 14.048], [5.825, 6.536, 18.807], [7.861, 2.624, 18.504], [5.461, 7.031, 15.889], [6.892, 1.102, 14.342]]}, "structure_after_r2SCAN": {"cell_angstrom": [10.5, 10.5, 30.0], "elements": "Si O Si O O Si Si O Si O O O O Si O Si O O O O Si O Si O O Si Si Si O O O O Si O O Si O O O Si O O O Si O Si O O O O O O O Si Si O O O O O O O Si Si Si O Si O O Si O O Hf Hf Hf Hf Hf O O O Hf Hf O Hf Hf O O O O O O Hf O O O O O O Hf Hf O Hf O O O O O O Hf O O O Hf O Hf O Hf Hf O O O O O Hf O Hf O O O O O Hf Hf O Hf Hf O O O O O O O O Ac Gd O O O Ac Gd O Ac O O Ac O Ac O O O O Ac O", "tags": "11110010100100000000010111100001010100101010001010110011000111111111001122212222211122112112121211111212111212122212112122121212122112212111212211111111111111111111", "positions_angstrom": [[7.913, 5.179, 8.934], [10.218, 9.312, 10.318], [1.226, 1.025, 13.064], [0.728, 2.263, 13.946], [0.617, 8.298, 5.888], [5.634, 7.336, 8.569], [8.293, 4.813, 11.93], [6.863, 6.361, 9.019], [9.801, 7.746, 15.865], [8.092, 10.269, 7.965], [0.619, 5.64, 6.024], [4.857, 7.952, 9.88], [3.835, 1.949, 5.398], [0.667, 4.243, 6.854], [4.625, 6.351, 7.743], [8.202, 0.136, 6.37], [4.425, 3.103, 7.64], [7.179, 9.641, 5.558], [0.771, 4.534, 8.453], [8.822, 2.155, 8.599], [4.677, 1.736, 8.478], [8.04, 4.416, 10.346], [8.435, 2.931, 7.232], [2.245, 8.586, 9.885], [7.83, 6.339, 12.12], [3.034, 6.837, 13.408], [2.999, 1.008, 10.773], [1.352, 7.004, 6.484], [7.817, 1.752, 6.247], [5.42, 7.312, 5.397], [9.778, 3.491, 6.532], [1.671, 0.588, 9.976], [3.579, 0.453, 6.041], [7.676, 3.718, 12.896], [2.006, 3.444, 6.422], [3.607, 8.555, 10.73], [9.753, 10.49, 5.89], [1.272, 7.04, 8.118], [3.472, 7.889, 12.193], [5.799, 8.831, 5.963], [3.919, 10.157, 11.065], [2.869, 7.014, 5.936], [2.436, 1.741, 12.095], [7.788, 0.97, 9.013], [6.238, 1.427, 8.802], [0.658, 9.84, 6.386], [10.026, 7.447, 12.539], [2.009, 0.063, 5.831], [9.279, 6.016, 8.605], [0.725, 9.852, 7.995], [8.171, 0.5, 10.531], [0.242, 6.431, 16.076], [3.978, 0.544, 7.619], [3.627, 3.347, 6.244], [0.322, 6.155, 12.077], [8.733, 7.932, 17.11], [5.976, 8.555, 7.556], [4.214, 4.76, 5.645], [7.401, 4.099, 7.755], [1.759, 5.923, 12.833], [9.937, 4.785, 12.221], [3.952, 1.963, 9.911], [8.313, 7.613, 13.087], [0.36, 6.0, 8.99], [9.274, 10.08, 11.375], [4.23, 5.816, 13.692], [1.08, 9.653, 9.527], [8.324, 9.185, 12.323], [4.566, 9.791, 5.48], [4.319, 6.324, 6.14], [10.246, 0.592, 12.27], [0.725, 6.255, 10.502], [6.988, 4.262, 22.829], [9.576, 2.509, 23.928], [4.325, 9.511, 23.92], [2.594, 2.348, 17.454], [9.578, 9.509, 23.925], [8.429, 0.762, 24.353], [5.579, 6.01, 22.345], [2.858, 6.011, 22.54], [1.742, 4.262, 22.832], [4.987, 6.497, 20.373], [3.794, 5.535, 16.5], [0.942, 2.396, 20.171], [9.575, 6.008, 23.927], [5.62, 4.265, 24.304], [6.807, 4.446, 16.656], [4.677, 4.577, 20.021], [0.369, 7.764, 24.294], [0.634, 9.58, 18.727], [5.427, 2.673, 18.469], [1.742, 7.762, 22.824], [1.548, 8.145, 20.671], [8.428, 4.262, 24.356], [6.673, 7.72, 20.725], [0.368, 4.257, 24.302], [1.003, 5.685, 18.552], [1.733, 0.571, 20.732], [2.097, 6.342, 16.984], [2.616, 9.484, 19.329], [4.298, 0.366, 19.829], [6.991, 7.757, 22.826], [2.539, 7.425, 14.828], [2.855, 2.514, 22.544], [6.748, 0.961, 20.696], [4.168, 8.258, 20.04], [2.884, 2.63, 19.399], [0.33, 2.504, 22.346], [4.696, 2.434, 20.234], [8.11, 6.008, 22.534], [8.477, 5.533, 18.79], [5.576, 2.52, 22.344], [6.992, 0.762, 22.826], [2.855, 9.513, 22.532], [10.213, 9.323, 20.416], [5.618, 0.763, 24.293], [8.275, 2.334, 20.244], [5.888, 9.636, 20.011], [8.429, 7.755, 24.353], [1.517, 4.305, 20.838], [8.104, 2.514, 22.539], [3.178, 7.766, 24.351], [9.756, 1.007, 20.276], [4.326, 2.513, 23.93], [9.474, 7.404, 20.268], [1.739, 0.762, 22.826], [8.407, 9.504, 19.44], [3.178, 0.76, 24.351], [2.685, 8.106, 17.644], [0.327, 9.513, 22.34], [5.619, 7.762, 24.297], [7.886, 7.576, 18.895], [6.599, 4.461, 18.638], [3.178, 4.265, 24.361], [4.327, 6.012, 23.93], [10.477, 5.613, 20.193], [5.578, 9.508, 22.337], [0.622, 2.193, 18.137], [1.665, 3.908, 16.395], [7.047, 3.935, 20.667], [0.334, 6.007, 22.347], [2.624, 0.365, 17.546], [0.369, 0.757, 24.3], [8.101, 9.509, 22.544], [9.524, 0.223, 17.453], [2.573, 9.516, 15.723], [8.882, 2.174, 15.803], [3.861, 2.278, 15.828], [9.772, 3.7, 20.05], [5.695, 9.859, 13.187], [8.847, 2.085, 13.678], [10.61, 9.151, 15.797], [9.731, 4.137, 17.065], [6.285, 8.971, 18.238], [8.819, 7.364, 14.642], [6.316, 2.071, 16.242], [4.713, 9.24, 15.184], [2.852, 3.832, 14.368], [6.718, 7.882, 13.664], [1.977, -0.19, 13.717], [6.029, 6.398, 18.641], [7.978, 2.537, 18.335], [5.621, 6.978, 15.817], [6.976, 1.05, 14.097]]}, "run_times": ["melt and quench of 2 cells with the learned potential PET-MAD, 64 runs (164 atoms): 2,941 to 5,178 s each on 4 vCPUs (AMD EPYC, Intel Xeon).", "r²SCAN relaxation in VASP, 128 runs (164 atoms): 1,108 to 4,688 s each on 16 vCPUs (AMD EPYC, Intel Xeon).", "HSE06 single point in VASP, 4 runs (164 atoms): 1,620 to 2,258 s each on 16 vCPUs (AMD EPYC, Intel Xeon)."]}